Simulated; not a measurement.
{"material": "P6₃/mmc Ti₂GaN(0001) on P4/mmm CoPt(101)", "family": "joints between two conductors", "design": {"substrate": "CoPt", "film": "Ti2GaN", "fit": 1}, "method": "One abrupt interface between two stoichiometric slabs in vacuum, at 0 K, with the film strained to the substrate. Indices are on the axes of each space group's standard setting. Each crystal was relaxed beforehand in r²SCAN+rVV10 in VASP. The learned potential PET-MAD ranked its faces and endings, and with D3 chose the arrangement, and but for magnetic metals and some other magnets set the film's thinning and inner displacements and each slab's far face, which DFT holds as they are. r²SCAN+rVV10 in our DFT code (PAW, 480 eV, dipole correction) relaxed up to 6 Å on each side of the interface, and the same atoms of each slab alone, for up to three pairs of endings. The values are those of the pair with the highest work of separation less the cost of its two cuts, which is the potential's less what the bare slabs gain in DFT.", "check_against_measurements": {"summary": "The works were compared with published values for 30 pairs. The 6 pairs of solid elements, whose values rest on estimated surface energies, were 0.27 J/m² off (root mean square), but the 24 of a metal on a carbide, nitride or boride, mostly measured as liquid drops and then raised by 28% (the median by which the solid metals' calculated surface energies exceed their liquids' measured surface tensions), were 1.3 J/m² too high on average, and their differences hardly beat predicting none (1.15 against 1.26 J/m²). The work functions of 41 faces, nearly all of elements, were 0.31 eV off, and 0.11 eV too low on average. Works between other compounds, and the distance, are unchecked. About a fifth of the library was added after this comparison: most of its magnets, ordered alloys and semimetals, every crystal of over 24 atoms, and those with Pr, Nd or a noble gas.", "properties": {"work of separation": {"bar": "missed, with an error in a change of 1.18 J/m², against a bar of 0.45 and 1.44 for predicting no change", "least_change_taken_as_resolved": "1.45 J/m²"}, "contact potential": {"bar": "missed, with an error in a change of 0.41 eV, against a bar of 0.30 and 0.82 for predicting no change", "least_change_taken_as_resolved": "0.45 eV"}}}, "warnings": ["Nothing tests how far the two crystals would react in time, or whether this interface could be grown. Other faces, endings or oxygen contents can give very different values."], "substrate": {"formula": "CoPt", "space_group": "P4/mmm", "lattice_lengths_A": [2.672, 2.672, 3.711], "face": "(101)", "cells_in_the_ending": 1, "outer_planes_before_relaxing": "CoPt, CoPt at 2.2 Å", "on_the_relaxed_bare_face": "each element's outermost atom lies at a depth of 0.0 Å for Pt and 0.1 Å for Co", "bare_work_function_eV": 5.12}, "film": {"formula": "Ti2GaN", "space_group": "P6_3/mmc", "lattice_lengths_A": [2.993, 2.993, 13.243], "face": "(0001)", "cells_in_the_ending": 1, "outer_planes_before_relaxing": "Ti, N at 1.2 Å, Ti at 2.3 Å", "on_the_relaxed_bare_face": "each element's outermost atom lies at a depth of 0.0 Å for Ti, 1.1 Å for N and 4.4 Å for Ga", "note": "The lattice lengths are the unstrained crystal's, and the bare levels the strained film's.", "bare_work_function_eV": 4.89}, "fit": "3 cells of Ti₂GaN(0001) on 2 of CoPt(101), with [01-10] along [1-1-1], in 24.4 Å² and 48 atoms; the film is strained by +3.1% and +1.9% in the plane and −1.4% along its normal", "values": {"work_of_separation_J_per_m2": 5.34, "shortest_distance_across_A": 2.41, "contact_potential_eV": -0.23}, "standard_errors": {}, "definitions": {"work_of_separation_J_per_m2": "The energy to part the interface into two relaxed slabs, with the film still strained.", "shortest_distance_across_A": "The shortest distance between an atom of the substrate and one of the film.", "contact_potential_eV": "The film's work function less the substrate's, on the bare faces that join."}, "search": ["the learned potential PET-MAD, with D3's dispersion, relaxed 32 placings of 2 pairs of endings, and has a work of separation of 6.32 J/m² for this one", "CoPt ends, before relaxing and in one cell of its face, in CoPt, CoPt at 2.2 Å", "Ti₂GaN ends, before relaxing and in one cell of its face, in Ti, N at 1.2 Å, Ti at 2.3 Å", "CoPt's (101) is (111) on the fcc-like axes that are often used for it", "the potential has no spin, and was given Ni in place of Co", "in the search, ferromagnetic CoPt kept its bulk's structure throughout"], "other_endings": [], "bonding": "shortest distance across 2.41 Å (Ti–Co, the film's atom first); contacts within 1.17 times their covalent radii and 0.7 Å of both atoms' shortest: Ti–Co 8.2 per nm² at 2.41 Å, Ti–Pt 24.6 per nm² at 2.52–2.88 Å", "structure": {"cell_A": [[2.672, 4.573, 0.0], [-2.672, 4.573, 0.0], [0.0, 0.0, 38.4]], "symbols": "Co Pt Co Pt Co Pt Co Pt Co Pt Co Pt Co Pt Co Pt Co Pt Co Pt Co Pt Co Pt Ga Ti N Ti Ga Ti N Ti Ga Ti N Ti Ga Ti N Ti Ga Ti N Ti Ga Ti N Ti", "substrate_atoms": 24, "positions_from_the_learned_potential_A": [[-0.0, 1.34, 7.28], [1.34, 3.63, 7.28], [-0.0, 2.9, 9.45], [-1.34, 5.19, 9.45], [-0.0, 4.46, 11.62], [-1.34, 6.75, 11.62], [-0.0, 1.45, 13.78], [1.34, 3.74, 13.78], [-0.0, 3.01, 15.95], [-1.34, 5.3, 15.95], [0.0, 0.0, 18.12], [1.34, 2.29, 18.12], [-0.0, 5.91, 7.28], [-1.34, 3.63, 7.28], [-0.0, 7.47, 9.45], [1.34, 5.19, 9.45], [0.0, 9.04, 11.62], [1.34, 6.75, 11.62], [-0.0, 6.02, 13.78], [-1.34, 3.74, 13.78], [-0.0, 7.58, 15.95], [1.34, 5.3, 15.95], [0.0, 4.57, 18.12], [1.34, 6.86, 18.12], [-0.89, 6.87, 31.12], [-0.01, 2.29, 28.99], [0.88, 3.82, 27.86], [-0.9, 6.86, 26.74], [0.0, 2.29, 24.62], [-0.9, 6.86, 22.51], [0.88, 3.84, 21.36], [0.01, 2.3, 20.28], [-0.89, 3.82, 31.12], [-0.01, 8.39, 28.99], [-1.79, 5.34, 27.86], [-0.9, 3.81, 26.74], [0.0, 8.39, 24.62], [-0.9, 3.82, 22.49], [-1.79, 5.32, 21.35], [-0.02, 8.31, 20.24], [1.78, 5.34, 31.12], [-0.01, 5.34, 28.99], [0.88, 6.86, 27.86], [1.77, 5.34, 26.74], [0.0, 5.34, 24.62], [1.78, 5.33, 22.49], [0.89, 6.86, 21.42], [-0.02, 5.41, 20.23]], "relaxed_positions_A": [[0.0, 1.34, 7.28], [1.34, 3.63, 7.28], [0.0, 2.9, 9.45], [-1.34, 5.19, 9.45], [0.0, 4.46, 11.62], [-1.34, 6.75, 11.62], [0.0, 1.46, 13.76], [1.34, 3.75, 13.77], [-0.0, 3.01, 15.94], [-1.33, 5.33, 15.92], [0.0, 0.03, 18.02], [1.37, 2.28, 18.19], [0.0, 5.91, 7.28], [-1.34, 3.63, 7.28], [0.0, 7.47, 9.45], [1.34, 5.19, 9.45], [0.0, 9.04, 11.62], [1.34, 6.75, 11.62], [-0.0, 6.03, 13.76], [-1.33, 3.74, 13.78], [-0.0, 7.62, 15.93], [1.33, 5.33, 15.93], [-0.0, 4.48, 18.03], [1.31, 6.85, 18.18], [-0.89, 6.86, 31.17], [-0.01, 2.29, 29.04], [0.88, 3.81, 27.91], [-0.9, 6.86, 26.79], [-0.0, 2.29, 24.67], [-0.91, 6.86, 22.55], [0.88, 3.83, 21.42], [0.01, 2.3, 20.32], [-0.89, 3.81, 31.17], [-0.01, 8.39, 29.04], [-1.79, 5.34, 27.91], [-0.9, 3.81, 26.79], [-0.0, 8.39, 24.67], [-0.9, 3.82, 22.54], [-1.8, 5.32, 21.41], [-0.02, 8.32, 20.27], [1.78, 5.34, 31.17], [-0.01, 5.34, 29.04], [0.88, 6.86, 27.91], [1.77, 5.34, 26.79], [-0.0, 5.34, 24.67], [1.77, 5.32, 22.54], [0.88, 6.86, 21.47], [-0.02, 5.38, 20.27]], "largest_force_eV_per_A": 0.052}, "run_times": ["structure search with the learned potential PET-MAD and D3 (48 atoms): 85 s on 16 vCPUs (AMD EPYC).", "r²SCAN+rVV10 relaxation of a slab in our DFT code, 3 runs (24 to 48 atoms): 26 to 460 s each on 16 vCPUs (AMD EPYC).", "r²SCAN+rVV10 single point of a slab in our DFT code, 3 runs (24 to 48 atoms): 49 to 1,097 s each on 16 vCPUs (AMD EPYC, Intel Xeon)."]}